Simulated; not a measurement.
{"formula": "Nb2MoRh", "space_group": "P4/mmm", "property": "Bader charges", "method": {"name": "r²SCAN, with Bader's analysis of the density", "program": "our DFT code", "known_error": "In our tests on over 100 crystals, our DFT code's and VASP's mean charges of an element differed by 0.01 e in the median, and by about 0.3 e at most, in perchlorates, where our DFT code's match a calculation with all the electrons."}, "notes": ["A Bader charge is not an oxidation state: in a salt it's usually smaller, and in an alloy it also counts how the atoms share the space.", "Our own script averages the atoms' charges, and gives any maximum of the density on a bond between two like atoms of a non-metal or metalloid to those atoms.", "Electrons between the atoms, as in an electride, count as an atom's unless the density has a maximum there."], "values": {"mean_charges_e": {"Nb": 0.92, "Mo": -0.49, "Rh": -1.36}, "mean_basin_volumes_Å3": {"Nb": 14.2, "Mo": 17.7, "Rh": 19.1}}, "structure": {"cell": {"a": 4.473, "c": 3.256}, "sites": [["Nb", "2e", 0, 0.5, 0.5], ["Mo", "1a", 0, 0, 0], ["Rh", "1c", 0.5, 0.5, 0]], "relaxed_in": "r²SCAN", "starting_structure": "a calculated one from the Alexandria database"}, "ground_state": {"method": "r²SCAN", "program": "our DFT code", "energy_above_hull_meV_per_atom": 44, "magnetic_order": "none"}, "run_times": {"this_property": ["Our DFT code, r²SCAN single point with Bader charges (4 atoms, 3,146 k-points): 36 s on 4 vCPUs (Intel Xeon)."]}}